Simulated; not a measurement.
{"formula": "YRuGa2", "space_group": "P2_1/m", "property": "Mössbauer parameters", "of": {"nucleus": "99Ru"}, "method": {"name": "r²SCAN", "program": "dft", "known_error": "In our tests its isomer shifts missed 11 measured ones by 0.06 mm/s on average, of a range of 1.9."}, "notes": ["The parameters are for atoms at rest. Velocities are for the γ ray of 89.4 keV. The coupling is eQVzz, for the excited level's tabulated quadrupole moment Q of +231 mb (Stone, IAEA, INDC(NDS)-0833, 2021).", "The isomer shift is against Ru metal, from the density at the nucleus by a straight line that is fitted to the measured shifts of 11 sites. Four of those are complex ions, which we calculated in salts of our own choice. We haven't compared this nucleus's calculated couplings with measured ones."], "values": {"sites": {"Ru": {"isomer_shift_mm_per_s": -0.34, "quadrupole_coupling_mm_per_s": -0.43, "Vzz_1e21_V_per_m2": -5.58, "asymmetry": 0.68, "Vzz_axis": "at 29° to its shortest bond (to Ga)"}}}, "structure": {"cell": {"a": 4.394, "b": 6.43, "c": 5.361, "beta": 107.83}, "sites": [["Y", "2e", 0.0561, 0.25, 0.1497], ["Ru", "2e", 0.8584, 0.25, 0.5975], ["Ga", "4f", 0.4021, 0.0533, 0.7185]], "relaxed_in": "r²SCAN", "starting_structure": "a calculated one from the Alexandria database"}, "ground_state": {"method": "r²SCAN", "program": "dft", "energy_above_hull_meV_per_atom": 18, "magnetic_order": "none"}, "notes_on_the_results": {"notes": ["By Löwdin's projections, Ru's d orbitals hold 7.51 electrons, and dxy + dx²−y² − (dxz + dyz)/2 − dz² is +0.09, with z along the axis of Vzz. These counts move charge from anions to cations, so they compare only between sites with like neighbours, and to about 0.03 electron. A positive imbalance makes Vzz more positive, but uneven p orbitals, which aren't counted, often outweigh it.", "The remaining notes are on the crystal's structure and ground state.", "Another structure of this formula, one from Alexandria in space group Pnma, lies 13 meV per atom below the crystal."]}, "run_times": {"this_property": ["r²SCAN single point with electric field gradients, 2 runs (8 atoms): 15 s (1,232 k-points) and 30 s (2,700 k-points) on 16 vCPUs (AMD EPYC).", "r²SCAN single point (8 atoms, 630 k-points): 14 s on 16 vCPUs (Intel Xeon).", "Together these used 16 vCPU-minutes."]}}